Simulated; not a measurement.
{"formula": "RbErO2", "space_group": "R-3m", "property": "effective masses", "method": {"name": "r²SCAN without spin–orbit coupling or phonons, as the bare bands' conductivity masses, averaged over each edge's carriers at 300 K", "program": "Our DFT code and BoltzTraP2 26.3.1", "known_error": "We have no test with 4f electrons in the core, and in our tests against HSE06 with spin–orbit coupling, r²SCAN's mean masses were 8% off for the electrons of 12 semiconductors and 13% off for the holes of nine, which were mostly too light."}, "notes": ["A carrier's mass is the harmonic mean over directions.", "The distance to the next band is the least at one k-point, among the states within 0.1 eV of the edge.", "Real 4f levels, which are left out, can lie within the gap, and then take the place of a band edge.", "Coordinates of k are in the reciprocal axes of the conventional cell.", "The remaining notes are on the crystal's structure and ground state.", "Er is calculated as trivalent, with its 4f electrons held in the core, so their moment and levels are left out. Its PAW file is pslibrary's, regenerated with an added f projector that was set by agreement with VASP.", "The gap in r²SCAN is usually too narrow, but the 4f levels that are left out, above all Pr's and Tb's, can really lie inside a wide gap, and make the real one narrower still."], "values": {"electron_mass_mₑ": 0.57, "electron_masses_by_direction_mₑ": {"in the ab plane": 0.54, "along c": 0.65}, "electron_density_of_states_mass_mₑ": 1.3, "effective_density_of_conduction_states_at_300_K_per_cm3": 3.7e+19, "conduction_bottom_at": "zone-boundary point k = (0, 0.5, 1)", "distance_to_the_next_conduction_band_eV": 2.61, "hole_mass_mₑ": 2.1, "hole_masses_by_direction_mₑ": {"in the ab plane": 1.7, "along c": 3.4}, "hole_density_of_states_mass_mₑ": 6.6, "effective_density_of_valence_states_at_300_K_per_cm3": 4.3e+20, "valence_top_at": "Γ", "distance_to_the_next_valence_band_eV": 0.0}, "structure": {"cell": {"a": 3.435, "c": 19.481}, "sites": [["Rb", "3a", 0, 0, 0], ["Er", "3b", 0, 0, 0.5], ["O", "6c", 0, 0, 0.2247]], "relaxed_in": "r²SCAN", "starting_structure": "a measured one from the Crystallography Open Database"}, "ground_state": {"method": "r²SCAN", "program": "our DFT code", "energy_above_hull_meV_per_atom": 0, "magnetic_order_without_4f_moments": "none"}, "notes_on_the_results": {"notes": ["Two bands meet at the valence top."]}, "run_times": {"this_property": ["Our DFT code, r²SCAN single point with band energies, 5 runs (4 atoms, 196 k-points): from 7 s (bands at 98 k-points) to 13 s (bands at 295 k-points) on 4 vCPUs (AMD EPYC), summing to 48 s.", "BoltzTraP2, band interpolation and Boltzmann transport (4 atoms, 4 bands, 608 irreducible k-points): 11 s on 4 vCPUs (AMD EPYC).", "Together these used 3.9 vCPU-minutes."]}}